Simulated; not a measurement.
{"formula": "Y3Al2Ge4", "space_group": "P-1", "property": "optical response and colour of a metal", "method": {"name": "r²SCAN", "program": "dft", "known_error": "In our tests on 21 metals, its reflectance near 633 nm missed the measured one by 4 percentage points in the median, but by 19 to 28 in copper, TiN and AuAl₂, and in an earlier test by 38 in VN."}, "notes": ["The spectrum is that of independent particles, without local fields or spin–orbit coupling. The free electrons' damping isn't calculated, but taken as 0.1 eV. The transitions between bands are smeared by 0.1 eV, and their lifetimes, which would smooth peaks and dips, are left out.", "A reflectance is a flat surface's at normal incidence, and the colour is that of its mirror reflection in daylight. They and ε are means over polarisations. The film is free-standing and has that mean ε, and the sunlight is AM1.5G. The sphere is far smaller than the wavelength, and a value for a range is a mean over photon energy. The dip is the lowest clear local minimum from 390 to 750 nm, and its place is only rough.", "The lowest plasmon is taken as the first energy at which ε₁ rises through zero with an ε₂ under 2, or under 5 if that zero is sharp. The strongest peak of energy loss can lie far higher. Over 8 eV ε₁ often grazes zero, so the plasmon can be many eV wide, and another zero could have counted. Its energy hasn't been tested against measurement."], "caution": "The crystal's structure or ground state is in some doubt; see the notes after the results.", "values": {"unscreened_plasma_energy_of_free_electrons_eV": 3.27, "least_unscreened_plasma_energy_over_polarisations_eV": 2.6, "polarisation_of_plasmon_and_onset": "in the direction in which the crystal conducts best", "lowest_plasmon_eV": 15.12, "interband_onset_eV": null, "reflectance_percent": {"450 nm": 53, "550 nm": 56, "633 nm": 56, "650 nm": 56}, "permittivity_at_633_nm": {"ε1": 3.8, "ε2": 26}, "dip_in_reflectance": {"wavelength_nm": 420, "reflectance_percent": 51}, "interband_ε2": {"0.5 eV": 56, "0.75 eV": 40, "1 eV": 34, "1.25 eV": 31, "1.5 eV": 26, "2 eV": 26, "3 eV": 17, "5 eV": 9.6}, "colour_CIELAB": {"L*": 80, "a*": -1, "b*": 3, "C*": 3}, "sunlight_absorbed_by_an_opaque_piece_percent": 43, "daylight_through_a_10_nm_film_percent": 19, "width_of_hyperbolic_range_eV": 0.0, "absorption_of_a_small_sphere_in_water_um2_per_um3": {"400 to 700 nm": 12, "700 to 1350 nm": 4.3}, "mean_interband_ε2_from_800_to_2500_nm": 36}, "structure": {"cell": {"a": 4.086, "b": 6.029, "c": 8.502, "alpha": 99.56, "beta": 102.69, "gamma": 108.73}, "sites": [["Y", "1a", 0, 0, 0], ["Y", "2i", 0.0766, 0.4563, 0.6982], ["Al", "2i", 0.3382, 0.0264, 0.6678], ["Ge", "2i", 0.3215, 0.2318, 0.4079], ["Ge", "2i", 0.3587, 0.6449, 0.0626]], "relaxed_in": "r²SCAN", "starting_structure": "a calculated one from the Alexandria database"}, "ground_state": {"method": "r²SCAN", "program": "dft", "energy_above_hull_meV_per_atom": 97, "magnetic_order": "none"}, "notes_on_the_results": {"notes": ["The free electrons' plasma energy is 3.27 eV (4.0 at 47° from b, 3.1 at 17° from a and 2.6 at 18° from c). The plasmon is given for light polarised in the direction in which the crystal conducts best. With the transitions between bands, the lowest plasmon lies at 15.12 eV, where that polarisation's ε₁ rises through zero and ε₂, with the free electrons' part, is 0.19.", "For light polarised in the direction in which the crystal conducts best, the ε₂ of the transitions between bands is already over 1 at 0.3 eV, the lowest energy that is looked at, so no onset is given. A clear window, in which it stays under 1 just above the plasmon, is looked for only where the plasmon lies under 5 eV.", "At 633 nm, by axis, ε is −4.8 + 30i at 49° from b, 5.0 + 24i at 17° from a and 11 + 25i at 19° from c. Depending on the polarisation, the reflectance runs from 53 to 62%, a contrast of 10 points by the unrounded values.", "The absorption of a small sphere of it in water has no strong, clear peak between 0.5 and 5 eV, but rises to 54 μm² per μm³ by 5 eV. The sphere's plasmon needs ε₁ near −3.5 and a small ε₂.", "From 0.41 eV to 3.53 eV, ε₁ is negative for one polarisation and positive for another. But to count as hyperbolic it has to be larger in size than ε₂ in both, and no such range is 0.05 eV wide. Within that stretch it comes nearest at 2.12 eV, where ε is −7.4 + 28i at 52° from b and 6.2 + 24i at 34° from c.", "The remaining notes are on the crystal's structure and ground state.", "Started from a learned potential's guess instead, DFT relaxes the crystal into another form, with space group C2/m and 21.96 Å³ per atom, which is 8 meV per atom lower.", "The crystal lies 97 meV per atom above another structure of this formula, one from Alexandria in space group C2/m."]}, "run_times": {"this_property": ["r²SCAN single point with independent-particle optics (9 atoms, 336 k-points, 168-point k-mesh for the optics, 118 bands, k·p interpolation between the k-points): 61 s on 16 vCPUs (Intel Xeon)."]}}